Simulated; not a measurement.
{"formula": "Eu2MgIrO6", "space_group": "P2_1/c", "property": "infrared spectrum", "method": {"name": "PBEsol+U (U = 8.8 eV on Eu and 2.5 eV on Ir), from the harmonic vibrations at Γ and the Born charges", "program": "dft", "known_error": "In our tests of r²SCAN on 200 measured infrared and Raman lines of 41 crystals, half of the frequencies were within 1.6% and nine in ten within 7%, soft ones worst, but no intensity was compared with a measurement; none of those tests was on a magnet or was in PBEsol+U."}, "notes": ["By symmetry, the optical modes are 12Ag + 12Bg, seen in Raman spectra alone; and 17Au + 16Bu, seen in infrared spectra alone.", "Only a few kinds of bond are examined in naming a mode's motion, so it may also stretch others.", "The lines are at their harmonic, transverse frequencies. Stability away from Γ wasn't calculated. Intensities are areas, averaged over directions and for a mole of the formula as it's written. A relative one has the largest as 100, and is null where symmetry forbids the line. Brackets give the direction of the field that is absorbed. Only the main shares of the kinetic energy are given.", "HSE06, or a U, can also open a gap in a crystal that is really a metal, and an insulator's response then doesn't apply to it.", "The remaining notes are on the crystal's structure and ground state.", "r²SCAN can make the volume of a compound of divalent Eu 5% too small. It also binds trivalent Eu too weakly, by about 0.6 eV for each Eu atom beyond its usual error, in our test against measurement.", "The magnetic orders were compared without spin–orbit coupling, which is strong on Ir, and can change which is lowest.", "r²SCAN can give a metal moments that are too large, or that the real one lacks, and can choose the wrong order."], "caution": "Some of these results are doubtful; see the notes after them.", "values": {"infrared_active_lines": 33, "strongest_line_cm-1": 439, "its_intensity_km_per_mol": 973, "total_intensity_km_per_mol": 7937, "highest_polar_longitudinal_frequency_cm-1": 654, "lines": [{"frequency_cm-1": 56, "symmetry": "Au (∥ b)", "relative_intensity": 0, "raman_active": false, "kinetic_energy": "Eu 70%, Ir 17%"}, {"frequency_cm-1": 98, "symmetry": "Ag", "relative_intensity": null, "raman_active": true, "kinetic_energy": "Eu 95%"}, {"frequency_cm-1": 99, "symmetry": "Bg", "relative_intensity": null, "raman_active": true, "kinetic_energy": "Eu 96%"}, {"frequency_cm-1": 114, "symmetry": "Au (∥ b)", "relative_intensity": 0, "raman_active": false, "kinetic_energy": "Eu 79%, Ir 16%"}, {"frequency_cm-1": 115, "symmetry": "Bu (⊥ b)", "relative_intensity": 10, "raman_active": false, "kinetic_energy": "Ir 46%, Eu 41%"}, {"frequency_cm-1": 119, "symmetry": "Ag", "relative_intensity": null, "raman_active": true, "kinetic_energy": "Eu 96%"}, {"frequency_cm-1": 120, "symmetry": "Bg", "relative_intensity": null, "raman_active": true, "kinetic_energy": "Eu 78%, O 22%"}, {"frequency_cm-1": 132, "symmetry": "Ag", "relative_intensity": null, "raman_active": true, "kinetic_energy": "Eu 90%"}, {"frequency_cm-1": 136, "symmetry": "Bu (⊥ b)", "relative_intensity": 21, "raman_active": false, "kinetic_energy": "Ir 49%, Eu 40%"}, {"frequency_cm-1": 137, "symmetry": "Au (∥ b)", "relative_intensity": 2, "raman_active": false, "kinetic_energy": "Ir 53%, Eu 31%"}, {"frequency_cm-1": 147, "symmetry": "Bu (⊥ b)", "relative_intensity": 13, "raman_active": false, "kinetic_energy": "Eu 56%, Ir 30%"}, {"frequency_cm-1": 151, "symmetry": "Bu (⊥ b)", "relative_intensity": 23, "raman_active": false, "kinetic_energy": "Eu 48%, Ir 32%, O 15%"}, {"frequency_cm-1": 153, "symmetry": "Au (∥ b)", "relative_intensity": 2, "raman_active": false, "kinetic_energy": "Ir 83%"}, {"frequency_cm-1": 157, "symmetry": "Bg", "relative_intensity": null, "raman_active": true, "kinetic_energy": "Eu 98%"}, {"frequency_cm-1": 168, "symmetry": "Au (∥ b)", "relative_intensity": 21, "raman_active": false, "kinetic_energy": "Eu 51%, Ir 40%"}, {"frequency_cm-1": 229, "symmetry": "Bg", "relative_intensity": null, "raman_active": true, "kinetic_energy": "O 87%"}, {"frequency_cm-1": 241, "symmetry": "Ag", "relative_intensity": null, "raman_active": true, "kinetic_energy": "O 90%"}, {"frequency_cm-1": 249, "symmetry": "Au (∥ b)", "relative_intensity": 0, "raman_active": false, "kinetic_energy": "O 89%"}, {"frequency_cm-1": 258, "symmetry": "Ag", "relative_intensity": null, "raman_active": true, "kinetic_energy": "O 96%"}, {"frequency_cm-1": 275, "symmetry": "Bg", "relative_intensity": null, "raman_active": true, "kinetic_energy": "O 98%"}, {"frequency_cm-1": 286, "symmetry": "Bu (⊥ b)", "relative_intensity": 43, "raman_active": false, "kinetic_energy": "O 81%, Ir 15%"}, {"frequency_cm-1": 288, "symmetry": "Au (∥ b)", "relative_intensity": 36, "raman_active": false, "kinetic_energy": "O 51%, Mg 44%"}, {"frequency_cm-1": 297, "symmetry": "Bu (⊥ b)", "relative_intensity": 32, "raman_active": false, "kinetic_energy": "O 85%"}, {"frequency_cm-1": 298, "symmetry": "Ag", "relative_intensity": null, "raman_active": true, "kinetic_energy": "O 99%"}, {"frequency_cm-1": 300, "symmetry": "Au (∥ b)", "relative_intensity": 2, "raman_active": false, "kinetic_energy": "O 72%, Mg 27%"}, {"frequency_cm-1": 312, "symmetry": "Bu (⊥ b)", "relative_intensity": 3, "raman_active": false, "kinetic_energy": "Mg 82%", "motion": "stretches Mg–O"}, {"frequency_cm-1": 323, "symmetry": "Bg", "relative_intensity": null, "raman_active": true, "kinetic_energy": "O 96%"}, {"frequency_cm-1": 330, "symmetry": "Bu (⊥ b)", "relative_intensity": 13, "raman_active": false, "kinetic_energy": "O 59%, Mg 34%"}, {"frequency_cm-1": 331, "symmetry": "Au (∥ b)", "relative_intensity": 12, "raman_active": false, "kinetic_energy": "Mg 45%, O 38%"}, {"frequency_cm-1": 350, "symmetry": "Bu (⊥ b)", "relative_intensity": 27, "raman_active": false, "kinetic_energy": "Mg 69%, O 26%"}, {"frequency_cm-1": 352, "symmetry": "Au (∥ b)", "relative_intensity": 6, "raman_active": false, "kinetic_energy": "Mg 59%, O 31%"}, {"frequency_cm-1": 369, "symmetry": "Ag", "relative_intensity": null, "raman_active": true, "kinetic_energy": "O 97%"}, {"frequency_cm-1": 379, "symmetry": "Au (∥ b)", "relative_intensity": 83, "raman_active": false, "kinetic_energy": "Mg 57%, O 41%"}, {"frequency_cm-1": 384, "symmetry": "Bg", "relative_intensity": null, "raman_active": true, "kinetic_energy": "O 94%"}, {"frequency_cm-1": 395, "symmetry": "Ag", "relative_intensity": null, "raman_active": true, "kinetic_energy": "O 99%"}, {"frequency_cm-1": 395, "symmetry": "Au (∥ b)", "relative_intensity": 6, "raman_active": false, "kinetic_energy": "O 81%"}, {"frequency_cm-1": 401, "symmetry": "Bu (⊥ b)", "relative_intensity": 5, "raman_active": false, "kinetic_energy": "Mg 70%, O 23%", "motion": "stretches Mg–O"}, {"frequency_cm-1": 414, "symmetry": "Bu (⊥ b)", "relative_intensity": 67, "raman_active": false, "kinetic_energy": "O 87%"}, {"frequency_cm-1": 416, "symmetry": "Bg", "relative_intensity": null, "raman_active": true, "kinetic_energy": "O 98%"}, {"frequency_cm-1": 417, "symmetry": "Ag", "relative_intensity": null, "raman_active": true, "kinetic_energy": "O 99%"}, {"frequency_cm-1": 439, "symmetry": "Bu (⊥ b)", "relative_intensity": 100, "raman_active": false, "kinetic_energy": "O 84%"}, {"frequency_cm-1": 442, "symmetry": "Au (∥ b)", "relative_intensity": 9, "raman_active": false, "kinetic_energy": "O 90%"}, {"frequency_cm-1": 464, "symmetry": "Bg", "relative_intensity": null, "raman_active": true, "kinetic_energy": "O 100%"}, {"frequency_cm-1": 476, "symmetry": "Bu (⊥ b)", "relative_intensity": 2, "raman_active": false, "kinetic_energy": "O 99%"}, {"frequency_cm-1": 477, "symmetry": "Au (∥ b)", "relative_intensity": 1, "raman_active": false, "kinetic_energy": "O 76%, Mg 23%", "motion": "stretches Mg–O"}, {"frequency_cm-1": 554, "symmetry": "Bu (⊥ b)", "relative_intensity": 5, "raman_active": false, "kinetic_energy": "O 91%", "motion": "stretches Ir–O"}, {"frequency_cm-1": 559, "symmetry": "Au (∥ b)", "relative_intensity": 100, "raman_active": false, "kinetic_energy": "O 89%", "motion": "stretches Ir–O and Mg–O"}, {"frequency_cm-1": 565, "symmetry": "Ag", "relative_intensity": null, "raman_active": true, "kinetic_energy": "O 100%", "motion": "stretches Ir–O"}, {"frequency_cm-1": 572, "symmetry": "Bu (⊥ b)", "relative_intensity": 60, "raman_active": false, "kinetic_energy": "O 91%", "motion": "stretches Ir–O and Mg–O"}, {"frequency_cm-1": 573, "symmetry": "Ag", "relative_intensity": null, "raman_active": true, "kinetic_energy": "O 100%", "motion": "stretches Ir–O"}, {"frequency_cm-1": 573, "symmetry": "Au (∥ b)", "relative_intensity": 5, "raman_active": false, "kinetic_energy": "O 91%", "motion": "stretches Ir–O"}, {"frequency_cm-1": 577, "symmetry": "Bg", "relative_intensity": null, "raman_active": true, "kinetic_energy": "O 100%", "motion": "stretches Ir–O"}, {"frequency_cm-1": 584, "symmetry": "Bu (⊥ b)", "relative_intensity": 97, "raman_active": false, "kinetic_energy": "O 91%", "motion": "stretches Ir–O and Mg–O"}, {"frequency_cm-1": 607, "symmetry": "Au (∥ b)", "relative_intensity": 10, "raman_active": false, "kinetic_energy": "O 91%", "motion": "stretches Ir–O"}, {"frequency_cm-1": 633, "symmetry": "Bg", "relative_intensity": null, "raman_active": true, "kinetic_energy": "O 100%", "motion": "stretches Ir–O"}, {"frequency_cm-1": 642, "symmetry": "Bg", "relative_intensity": null, "raman_active": true, "kinetic_energy": "O 100%", "motion": "stretches Ir–O and Mg–O"}, {"frequency_cm-1": 677, "symmetry": "Ag", "relative_intensity": null, "raman_active": true, "kinetic_energy": "O 100%", "motion": "stretches Ir–O"}]}, "structure": {"cell": {"a": 5.463, "b": 5.604, "c": 9.493, "beta": 125.15}, "sites": [["Eu", "4e", 0.2395, 0.049, 0.7491], ["Mg", "2a", 0, 0, 0], ["Ir", "2d", 0.5, 0, 0.5], ["O", "4e", 0.1605, 0.1965, 0.4563], ["O", "4e", 0.2604, 0.7055, 0.4549], ["O", "4e", 0.3402, 0.0242, 0.254]], "relaxed_in": "r²SCAN", "starting_structure": "a calculated one from the Materials Project"}, "ground_state": {"method": "r²SCAN", "program": "dft", "energy_above_hull_meV_per_atom": 0, "magnetic_order": "ferrimagnetic"}, "notes_on_the_results": {"notes": ["For one entry of the Born tensor of the site Ir, PBEsol+U, on its own structure, gives 1.43 e and HSE06 gives −0.65 e. So large a difference is rare in our runs, and either calculation's Born charges may be far off, as may any figure that rests on them.", "In r²SCAN the gap is under 0.3 eV, so the crystal was relaxed again in PBEsol+U, with a U of 8.8 eV on Eu and 2.5 eV on Ir. These results are for that crystal, and the structure that is given is the one from which it began. The new cell is 1.4% smaller, and its gap on the k-mesh is 0.39 eV.", "The second strongest line, at 559 cm⁻¹, is 100% as strong as the strongest, so a small error could make them change places.", "The Born charges, as means over directions and each element's atoms, are 4.12 for Eu, 2.51 for Mg, 3.19 for Ir and −2.32 for O. A line's dipole needn't follow from the mean Born charges, since their principal values run from 1.56 to 4.26 for Ir and from −3.52 to −1.65 for O.", "The crystal has no gap in r²SCAN, and a separate run found one of 0.83 eV in HSE06. That gap is without spin–orbit coupling, which could narrow or close it.", "The remaining notes are on the crystal's structure and ground state.", "Its Eu has a moment of about 6 μB, which marks it as trivalent, or nearly so. The real trivalent ion has no moment in its ground state, since its orbital moment, which is left out here, cancels its spin. r²SCAN also puts its one empty majority-spin 4f level at or just above the Fermi level, which closes any real gap or makes it far too narrow.", "r²SCAN puts europium's filled 4f states too high, which often closes a gap, and then makes its magnetic order unreliable. In that functional the crystal's electrons nearly fill whole bands, so the real one may well be a semiconductor."]}, "run_times": {"this_property": ["PBEsol+U single point, 6 runs (20 atoms, spin-polarised): from 9 s (24 k-points, light settings) to 61 s (36 k-points) on 4 vCPUs (Intel Xeon), summing to 3.4 min.", "PBEsol+U single point, 2 runs (20 atoms, spin-polarised): 23 s (168 k-points) and 76 s (192 k-points) on 16 vCPUs.", "PBEsol+U search for the lowest filling of the orbitals, 2 runs (20 atoms, 12 k-points, spin-polarised, light settings): 71 s to 9.8 min each on 4 vCPUs (Intel Xeon).", "PBEsol+U relaxation (20 atoms, 72 k-points, spin-polarised, 7 steps): 41 s on 16 vCPUs (Intel Xeon).", "PBEsol+U single point with band energies, 3 runs (20 atoms, 168 k-points, spin-polarised): from 38 s (bands at 167 k-points) to 51 s (bands at 62 k-points) on 16 vCPUs (Intel Xeon), summing to 2.1 min.", "PBEsol+U DFPT Γ-point phonons, permittivity and Born charges with their ground state (20 atoms, 168 k-points, 960-point k-mesh for the field's response in a reduced basis, spin-polarised): 49 min on 32 vCPUs (Intel Xeon).", "Together these used 28 vCPU-hours."]}}